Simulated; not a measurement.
{"material": "Tb on InGaP₂(110)", "family": "semiconductors under one contact", "design": {"semiconductor": "InGaP2", "face": "(110)", "contact": "Tb"}, "name": "Tb on InGaP₂(110)", "semiconductor": "InGaP2", "semiconductor_face": "(110)", "contact": "Tb", "contact_structure": "hcp", "contact_space_group": "P6_3/mmc", "spin": "none, so any magnetic order is left out", "terminating_element": null, "segregated_element": null, "method": "Periodic cells of alternating semiconductor and contact, each with two interfaces and its own orientation of the contact, which takes the strain. The learned potential PET-MAD chose each cell's endings and arrangement. Our DFT code then relaxed all but the semiconductor's middle in r²SCAN (PAW, 480 eV). A barrier joins r²SCAN's Fermi level to the bulk's HSE06 band edges through the electrostatic potential in that middle, with spin–orbit coupling in the valence edge. It and the interface energy are means of the cell's two interfaces. The interface energy is against the bulk semiconductor and the strained contact, whose strain energy is the learned potential's, at the chemical potentials given, which are in the middle of any range that is left free, and against the pure element for any added atoms. That with no reservoir has each cell at the potentials that favour it least, of those that the two crystals allow with the difference between the two mixed elements held as given. A relaxation has settled once its forces are under 0.12 eV/Å and the next step promises under 0.03 eV, or once they are under 0.35 eV/Å and two steps have gained under 0.03 eV.", "check_against_measurements": {"summary": "The calculated electron barriers were compared with 84 published values, for cleanly laid metals and a few silicides on 16 semiconductors, and their difference between two semiconductors under one contact was 0.42 eV off (root mean square), or 0.38 eV without two partly finished cases. Diamond, SiC, GaN and ZnO were then set aside, as their barriers had been 0.6 to 1.2 eV off in separate checks of changing the contact, and on the other eleven it was 0.30 eV off, against 0.58 eV for predicting none, with barriers that were 0.16 eV too low on average, and nearly 0.4 eV on ZnS, ZnTe and CdTe. The difference between two contacts on one III–V crystal was worse than predicting none, and so was that between two nitrides or other such compounds on Si or Ge. On Ge, counting a later comparison, six of the seven contacts that were calculated under 0.35 eV measure 0.49 to 0.60. The ordered alloys, InAs, GaSb, AlSb, AlP, BP, BAs, BeTe, CdSe, the polar faces of CdS, compound contacts on any of these but Si and Ge, hole barriers, interface energies and the effect of changing the face are unchecked.", "properties": {"electron barrier": {"bar": "missed, with an error in a change of 0.42 eV, against a bar of 0.40 and 1.50 for predicting no change, once two partly finished cases are counted", "least_change_taken_as_resolved": "0.45 eV"}}, "failed": {"a barrier's change between two contacts on one III–V crystal": "an error in a change of 0.22 eV, against a bar of 0.40 and 0.17 for predicting no change", "a barrier's change between two nitrides or other such compounds on Si or Ge": "an error in a change of 0.36 eV, against a bar of 0.40 and 0.26 for predicting no change"}}, "known_limit": "Where our DFT code holds a lanthanide's 4f shell in the core, it uses pslibrary's PAW files with an added f projector. That projector was set by agreement with VASP, so a repeat in VASP isn't wholly independent.", "notes": ["the 4f electrons of Tb are held in the core, as for a trivalent atom", "every interface is clean and at 0 K; the search lets the outer 3 to 4 Å of each crystal mix, which for a reactive metal can take up most or all of the contact, as that may be only 11 Å thick", "the search is short and can miss the lowest arrangement, and the barriers have no image lowering or band bending", "the k-mesh is shifted to leave out the zone's centre, so states at a band's very edge aren't sampled; a negative barrier means that the Fermi level lies in the band, and its size is rough", "VASP supplied the band edges' small steps from the k-mesh to the true extrema, and the spin–orbit shift", "the learned potential was given Y in place of Tb", "the two mixed elements' chemical potentials differ as the energies of formation of InP and GaP do, or as nearly as the contact allows", "InGaP₂ is an ordered crystal, which stands for the alloy with equal parts"], "caution": "Some of these results are doubtful; see the notes after them.", "electron_barrier_eV": 0.72, "hole_barrier_eV": 1.01, "hse06_band_gap_eV": 1.73, "interface_energy_J_per_m2": -3.42, "interface_energy_with_no_reservoir_J_per_m2": -3.3, "values_are": "means over the cells", "cells_without_a_result": 0, "barrier_standard_error_eV": 0.13, "barrier_standard_error_is": "from these cells' scatter", "chemical_potentials_against_the_elements_eV": {"In": -0.35, "Ga": -0.64, "P": -0.35, "Tb": 0.0}, "cells": [{"contact_face": "(0001)", "contact_strains_percent": [6.2, -6.8], "area_angstrom2": 91.5, "formula": "Ga26In28P57Tb40", "electron_barrier_eV": 0.97, "hole_barrier_eV": 0.76, "interface_energy_J_per_m2": -3.65, "k_mesh": [4, 2, 1], "largest_force_eV_per_angstrom": 0.098, "relaxation_settled": true, "thickest_mixed_layer_angstrom": 7.9, "contact_atoms": 40, "contact_atoms_over_3.6_angstrom_from_the_semiconductors": 0, "structure_from_the_learned_potential": {"lattice_angstrom": [[4.002, 5.714, 0.0], [-12.006, 5.714, 0.0], [-3.173, -0.147, 40.863]], "species": ["P", "Ga", "P", "Tb", "Tb", "Tb", "Tb", "Tb", "Tb", "P", "Tb", "P", "Ga", "Tb", "Tb", "In", "P", "Tb", "Tb", "P", "Tb", "P", "P", "In", "Tb", "In", "Tb", "Tb", "Tb", "In", "In", "P", "P", "P", "P", "P", "Ga", "Ga", "Ga", "Ga", "In", "In", "In", "In", "P", "P", "P", "P", "Ga", "P", "Ga", "P", "Ga", "P", "Ga", "P", "P", "In", "P", "In", "P", "In", "P", "In", "Ga", "P", "Ga", "P", "Ga", "P", "Ga", "P", "P", "In", "P", "In", "P", "In", "P", "In", "Ga", "P", "Ga", "P", "Ga", "P", "Ga", "P", "P", "In", "P", "In", "P", "In", "P", "In", "Ga", "P", "Ga", "P", "Ga", "P", "Ga", "P", "P", "P", "P", "In", "In", "P", "In", "In", "Tb", "Ga", "Ga", "Ga", "Ga", "P", "P", "Tb", "P", "In", "P", "Tb", "Tb", "Tb", "Tb", "Tb", "Tb", "In", "P", "In", "P", "P", "P", "Tb", "Tb", "Tb", "Tb", "Tb", "Tb", "Tb", "Tb", "Tb", "Tb", "Tb", "Tb", "Tb", "Tb", "Tb", "Tb"], "cartesian_positions_angstrom": [[-6.594, 4.759, -20.086], [-1.195, 6.493, -19.516], [-12.281, 6.418, -19.095], [-6.408, 7.397, -19.063], [-0.601, 3.606, -18.774], [-5.458, 11.108, -18.986], [3.105, 3.826, -18.195], [-4.001, 4.436, -18.643], [-3.1, 8.293, -18.148], [-4.892, 6.504, -16.98], [0.665, 6.819, -16.943], [0.893, 3.993, -16.558], [-6.111, 9.615, -16.697], [-11.304, 6.928, -16.241], [-7.494, 6.297, -15.773], [-5.065, 3.753, -15.806], [-1.475, 6.867, -15.241], [-1.615, 4.125, -15.218], [-4.034, 7.63, -14.651], [2.365, 7.024, -14.672], [-9.52, 9.897, -14.269], [-6.659, 8.698, -14.547], [-9.711, 7.023, -14.035], [-6.127, 4.861, -13.327], [0.095, 7.575, -13.0], [-3.306, 5.061, -12.496], [0.006, 1.509, -12.395], [-5.543, 10.357, -12.651], [-7.793, 7.573, -12.084], [-3.259, 8.446, -11.639], [-0.373, 4.536, -12.437], [-8.173, 10.224, -11.85], [-1.97, 7.105, -9.93], [-5.977, 6.957, -10.101], [-10.005, 6.901, -10.209], [-1.997, 1.48, -10.246], [-3.941, 5.674, -9.935], [-7.908, 5.355, -9.999], [0.071, 5.731, -10.094], [3.862, 5.668, -9.794], [-1.978, 8.62, -7.942], [-1.956, 2.864, -8.088], [-6.008, 8.481, -8.072], [-10.046, 8.474, -8.12], [-3.963, 4.41, -7.952], [0.04, 4.441, -8.058], [-8.036, 10.032, -7.92], [-8.02, 4.344, -7.908], [-8.004, 5.714, -6.003], [-6.003, 7.021, -6.003], [-4.002, 5.714, -6.003], [-2.001, 7.021, -6.003], [4.002, 5.714, -6.003], [-10.005, 7.021, -6.003], [0.0, 5.714, -6.003], [-2.001, 1.308, -6.003], [-8.004, 4.406, -4.002], [-6.003, 8.57, -4.002], [-4.002, 4.406, -4.002], [-6.003, 2.857, -4.002], [-8.004, 10.119, -4.002], [2.001, 2.857, -4.002], [0.0, 4.406, -4.002], [-2.001, 2.857, -4.002], [-8.004, 5.714, -2.001], [-6.003, 7.021, -2.001], [-4.002, 5.714, -2.001], [-2.001, 7.021, -2.001], [4.002, 5.714, -2.001], [-10.005, 7.021, -2.001], [0.0, 5.714, -2.001], [-2.001, 1.308, -2.001], [-8.004, 4.406, 0.0], [-6.003, 8.57, 0.0], [-4.002, 4.406, 0.0], [-6.003, 2.857, 0.0], [-8.004, 10.119, 0.0], [2.001, 2.857, 0.0], [0.0, 4.406, 0.0], [-2.001, 2.857, 0.0], [-8.004, 5.714, 2.001], [-6.003, 7.021, 2.001], [-4.002, 5.714, 2.001], [-2.001, 7.021, 2.001], [4.002, 5.714, 2.001], [-10.005, 7.021, 2.001], [0.0, 5.714, 2.001], [-2.001, 1.308, 2.001], [-8.004, 4.406, 4.002], [-6.003, 8.57, 4.002], [-4.002, 4.406, 4.002], [-6.003, 2.857, 4.002], [-8.004, 10.119, 4.002], [2.001, 2.857, 4.002], [0.0, 4.406, 4.002], [-2.001, 2.857, 4.002], [-8.004, 5.714, 6.003], [-6.003, 7.021, 6.003], [-4.002, 5.714, 6.003], [-2.001, 7.021, 6.003], [4.002, 5.714, 6.003], [-10.005, 7.021, 6.003], [0.0, 5.714, 6.003], [-2.001, 1.308, 6.003], [0.01, 4.269, 7.851], [-7.904, 4.482, 8.044], [-3.931, 4.466, 8.034], [-9.894, 8.52, 8.073], [-6.035, 8.679, 8.041], [-8.018, 10.232, 8.067], [-2.013, 2.696, 8.095], [-1.934, 8.414, 8.116], [-5.721, 5.592, 9.864], [-0.575, 5.6, 9.627], [-8.651, 5.244, 10.224], [-1.468, 1.635, 10.453], [-2.921, 6.515, 9.757], [-9.965, 7.17, 10.289], [-6.185, 8.294, 10.704], [-7.826, 10.692, 10.912], [-5.506, 3.297, 11.362], [-2.801, 3.812, 11.186], [1.058, 5.589, 11.262], [-1.505, 6.42, 12.535], [-8.014, 7.019, 12.453], [0.704, 3.042, 12.132], [-4.05, 9.052, 12.441], [-4.447, 4.451, 13.749], [1.967, 6.901, 13.512], [-10.967, 6.2, 13.976], [-3.706, 7.11, 14.373], [-8.778, 9.581, 13.999], [-1.535, 3.898, 14.186], [-7.223, 5.162, 14.535], [-0.45, 7.578, 14.739], [-1.681, 5.703, 16.307], [-2.457, 8.889, 16.35], [0.487, 2.943, 15.833], [-8.508, 7.242, 16.126], [-5.329, 6.402, 16.373], [-5.761, 9.737, 15.748], [-2.815, 2.542, 16.684], [3.02, 5.376, 16.724], [-4.003, 4.644, 18.966], [-1.605, 7.048, 20.015], [-4.669, 8.327, 19.128], [-7.956, 9.01, 19.194], [0.614, 4.416, 19.208], [-7.234, 5.783, 19.364], [-10.607, 6.527, 18.711], [2.226, 7.596, 19.763]]}, "structure_relaxed_in_r2scan": {"lattice_angstrom": [[4.002, 5.714, 0.0], [-12.006, 5.714, 0.0], [-2.675, -0.513, 40.814]], "species": ["P", "Ga", "P", "Tb", "Tb", "Tb", "Tb", "Tb", "Tb", "P", "Tb", "P", "Ga", "Tb", "Tb", "In", "P", "Tb", "Tb", "P", "Tb", "P", "P", "In", "Tb", "In", "Tb", "Tb", "Tb", "In", "In", "P", "P", "P", "P", "P", "Ga", "Ga", "Ga", "Ga", "In", "In", "In", "In", "P", "P", "P", "P", "Ga", "P", "Ga", "P", "Ga", "P", "Ga", "P", "P", "In", "P", "In", "P", "In", "P", "In", "Ga", "P", "Ga", "P", "Ga", "P", "Ga", "P", "P", "In", "P", "In", "P", "In", "P", "In", "Ga", "P", "Ga", "P", "Ga", "P", "Ga", "P", "P", "In", "P", "In", "P", "In", "P", "In", "Ga", "P", "Ga", "P", "Ga", "P", "Ga", "P", "P", "P", "P", "In", "In", "P", "In", "In", "Tb", "Ga", "Ga", "Ga", "Ga", "P", "P", "Tb", "P", "In", "P", "Tb", "Tb", "Tb", "Tb", "Tb", "Tb", "In", "P", "In", "P", "P", "P", "Tb", "Tb", "Tb", "Tb", "Tb", "Tb", "Tb", "Tb", "Tb", "Tb", "Tb", "Tb", "Tb", "Tb", "Tb", "Tb"], "cartesian_positions_angstrom": [[-6.683, 4.86, -19.986], [-1.458, 6.523, -19.525], [-12.297, 6.549, -19.063], [-6.491, 7.543, -19.071], [-0.644, 3.733, -18.819], [-5.467, 11.243, -19.048], [3.105, 3.976, -18.228], [-4.07, 4.62, -18.621], [-3.028, 8.432, -17.942], [-4.968, 6.724, -16.98], [0.7, 6.98, -16.922], [0.87, 4.137, -16.599], [-6.095, 9.669, -16.726], [-11.304, 7.073, -16.294], [-7.513, 6.44, -15.786], [-4.905, 3.949, -15.751], [-1.544, 7.109, -15.361], [-1.576, 4.324, -15.18], [-4.107, 7.563, -14.521], [2.384, 7.166, -14.684], [-9.432, 10.011, -14.358], [-6.633, 8.836, -14.531], [-9.715, 7.156, -14.064], [-6.09, 4.988, -13.359], [0.008, 7.623, -12.956], [-3.298, 4.974, -12.45], [-0.003, 1.652, -12.376], [-5.581, 10.531, -12.643], [-7.722, 7.678, -12.11], [-3.335, 8.713, -11.602], [-0.306, 4.646, -12.446], [-8.248, 10.311, -11.883], [-1.982, 7.182, -10.058], [-6.023, 6.919, -10.087], [-9.973, 6.887, -10.241], [-2.016, 1.484, -10.232], [-3.949, 5.686, -9.949], [-7.927, 5.369, -9.944], [0.063, 5.712, -10.063], [3.846, 5.682, -9.813], [-1.97, 8.597, -7.968], [-1.991, 2.855, -8.075], [-6.028, 8.463, -8.081], [-10.031, 8.478, -8.125], [-3.973, 4.418, -7.957], [0.018, 4.426, -8.036], [-8.027, 10.048, -7.936], [-8.046, 4.315, -7.88], [-8.004, 5.714, -6.003], [-6.003, 7.021, -6.003], [-4.002, 5.714, -6.003], [-2.001, 7.021, -6.003], [4.002, 5.714, -6.003], [-10.005, 7.021, -6.003], [0.0, 5.714, -6.003], [-2.001, 1.308, -6.003], [-8.004, 4.406, -4.002], [-6.003, 8.57, -4.002], [-4.002, 4.406, -4.002], [-6.003, 2.857, -4.002], [-8.004, 10.119, -4.002], [2.001, 2.857, -4.002], [0.0, 4.406, -4.002], [-2.001, 2.857, -4.002], [-8.004, 5.714, -2.001], [-6.003, 7.021, -2.001], [-4.002, 5.714, -2.001], [-2.001, 7.021, -2.001], [4.002, 5.714, -2.001], [-10.005, 7.021, -2.001], [0.0, 5.714, -2.001], [-2.001, 1.308, -2.001], [-8.004, 4.406, 0.0], [-6.003, 8.57, 0.0], [-4.002, 4.406, 0.0], [-6.003, 2.857, 0.0], [-8.004, 10.119, 0.0], [2.001, 2.857, 0.0], [0.0, 4.406, 0.0], [-2.001, 2.857, 0.0], [-8.004, 5.714, 2.001], [-6.003, 7.021, 2.001], [-4.002, 5.714, 2.001], [-2.001, 7.021, 2.001], [4.002, 5.714, 2.001], [-10.005, 7.021, 2.001], [0.0, 5.714, 2.001], [-2.001, 1.308, 2.001], [-8.004, 4.406, 4.002], [-6.003, 8.57, 4.002], [-4.002, 4.406, 4.002], [-6.003, 2.857, 4.002], [-8.004, 10.119, 4.002], [2.001, 2.857, 4.002], [0.0, 4.406, 4.002], [-2.001, 2.857, 4.002], [-8.004, 5.714, 6.003], [-6.003, 7.021, 6.003], [-4.002, 5.714, 6.003], [-2.001, 7.021, 6.003], [4.002, 5.714, 6.003], [-10.005, 7.021, 6.003], [0.0, 5.714, 6.003], [-2.001, 1.308, 6.003], [0.001, 4.292, 7.912], [-7.96, 4.378, 7.891], [-3.931, 4.452, 7.985], [-9.912, 8.496, 8.097], [-6.04, 8.605, 8.061], [-8.016, 10.203, 8.071], [-2.027, 2.708, 8.124], [-1.923, 8.567, 7.976], [-4.869, 5.59, 10.305], [-0.361, 5.668, 9.748], [-8.099, 5.343, 10.016], [-1.336, 1.464, 10.441], [-2.284, 7.216, 10.158], [-9.772, 7.003, 10.245], [-5.981, 8.148, 10.71], [-7.594, 10.53, 10.85], [-5.06, 3.125, 11.557], [-2.41, 3.724, 11.331], [1.312, 5.442, 11.386], [-1.294, 6.264, 12.717], [-7.854, 6.864, 12.444], [0.866, 2.888, 12.066], [-3.75, 8.92, 12.371], [-4.155, 4.213, 13.881], [2.198, 6.706, 13.676], [-10.68, 5.999, 13.91], [-3.605, 6.969, 14.387], [-8.525, 9.4, 13.992], [-1.302, 3.703, 14.258], [-6.95, 5.027, 14.513], [-0.192, 7.355, 14.932], [-1.488, 5.461, 16.454], [-2.268, 8.683, 16.231], [0.76, 2.762, 15.842], [-8.254, 7.015, 16.148], [-5.086, 6.245, 16.526], [-5.491, 9.508, 15.727], [-2.51, 2.139, 16.909], [3.447, 5.181, 16.744], [-4.054, 4.16, 19.009], [-1.347, 6.457, 20.15], [-4.118, 8.148, 19.148], [-7.447, 8.738, 19.116], [1.138, 4.265, 19.157], [-6.886, 5.639, 19.395], [-10.203, 6.295, 18.785], [2.69, 7.521, 19.789]]}}, {"contact_face": "(0001)", "contact_strains_percent": [3.7, -4.6], "area_angstrom2": 114.3, "formula": "Ga34In35P75Tb53", "electron_barrier_eV": 0.56, "hole_barrier_eV": 1.17, "interface_energy_J_per_m2": -3.28, "k_mesh": [4, 2, 1], "largest_force_eV_per_angstrom": 0.048, "relaxation_settled": true, "thickest_mixed_layer_angstrom": 5.9, "contact_atoms": 53, "contact_atoms_over_3.6_angstrom_from_the_semiconductors": 10, "structure_from_the_learned_potential": {"lattice_angstrom": [[-8.004, 5.714, 0.0], [-4.002, -11.427, 0.0], [0.763, 1.491, 42.887]], "species": ["Tb", "Tb", "Tb", "Tb", "Tb", "Tb", "Tb", "Tb", "Tb", "Tb", "P", "P", "P", "P", "P", "P", "In", "Tb", "Tb", "Tb", "Tb", "Tb", "Tb", "Tb", "Tb", "P", "P", "Ga", "In", "Tb", "Ga", "In", "In", "P", "In", "Tb", "Tb", "P", "Tb", "P", "Ga", "P", "Ga", "P", "P", "Ga", "P", "Ga", "Ga", "P", "In", "In", "In", "In", "In", "P", "P", "P", "P", "Ga", "P", "Ga", "P", "Ga", "P", "Ga", "P", "Ga", "P", "P", "In", "P", "In", "P", "In", "P", "In", "P", "In", "Ga", "P", "Ga", "P", "Ga", "P", "Ga", "P", "Ga", "P", "P", "In", "P", "In", "P", "In", "P", "In", "P", "In", "Ga", "P", "Ga", "P", "Ga", "P", "Ga", "P", "Ga", "P", "P", "In", "P", "In", "P", "In", "P", "In", "P", "In", "Ga", "P", "Ga", "P", "Ga", "P", "Ga", "P", "Ga", "P", "P", "P", "P", "P", "P", "In", "In", "In", "In", "In", "Ga", "Ga", "Ga", "P", "Ga", "Ga", "P", "P", "P", "P", "Tb", "P", "P", "P", "P", "Tb", "In", "Tb", "In", "Tb", "In", "Ga", "P", "In", "Tb", "Tb", "Tb", "Tb", "Tb", "P", "Tb", "Tb", "Ga", "In", "P", "P", "P", "P", "Tb", "Tb", "Tb", "Tb", "Tb", "Tb", "Tb", "Tb", "Tb", "Tb", "Tb", "Tb", "Tb", "Tb", "Tb", "Tb", "Tb", "Tb", "Tb", "Tb"], "cartesian_positions_angstrom": [[-4.882, -7.953, -18.851], [-5.934, -4.883, -18.544], [-8.808, -7.175, -18.755], [-2.875, -2.483, -18.475], [-9.233, -3.504, -18.613], [-6.475, -1.49, -18.312], [-3.821, 0.932, -18.382], [-7.491, 2.037, -18.197], [-8.016, 5.557, -18.191], [-2.178, -5.963, -18.056], [-5.614, -9.736, -17.045], [-4.348, -1.156, -16.567], [-9.564, -5.428, -16.676], [-5.343, 2.296, -16.545], [-0.999, -2.225, -16.379], [-8.344, -1.43, -16.26], [-4.488, -5.899, -15.961], [-7.124, -7.658, -15.78], [-3.361, -9.035, -15.644], [-7.505, -3.982, -15.234], [-3.463, -3.189, -14.976], [-2.139, 0.021, -15.022], [-6.686, 4.064, -14.922], [-5.998, 0.051, -14.776], [-9.731, -0.87, -13.878], [-5.706, -8.829, -13.813], [-9.596, -3.896, -13.492], [-8.393, -6.211, -13.129], [-5.696, -2.914, -12.694], [-5.302, -6.148, -12.787], [-6.784, 2.006, -12.552], [-2.206, -3.767, -12.329], [-3.588, -0.942, -12.496], [-7.433, -0.715, -12.359], [-8.468, 4.311, -12.367], [-3.927, -9.756, -12.024], [-3.786, 2.353, -12.008], [-3.125, -7.189, -11.557], [-8.592, -2.882, -11.094], [-5.965, -4.425, -10.335], [-8.003, -6.032, -10.332], [-5.887, 1.552, -10.159], [-7.828, 0.192, -10.07], [-1.894, -4.335, -9.904], [-1.984, 1.426, -10.002], [-3.942, -0.038, -10.024], [-10.094, -4.718, -9.895], [-3.771, -5.743, -9.832], [-8.179, 5.42, -9.885], [-7.96, -1.377, -8.19], [-5.957, -2.972, -8.118], [-5.942, 2.905, -8.009], [-10.047, -2.93, -8.025], [-6.018, -8.557, -7.978], [-2.046, -2.801, -7.94], [-7.953, -6.97, -8.071], [-4.058, -1.282, -8.024], [-4.004, -7.044, -7.91], [-8.018, 4.336, -7.868], [-8.004, -5.714, -6.003], [-6.003, 1.308, -6.003], [-8.004, 0.0, -6.003], [-10.005, -4.406, -6.003], [-4.002, -5.714, -6.003], [-2.001, 1.308, -6.003], [-4.002, 0.0, -6.003], [-6.003, -4.406, -6.003], [0.0, 0.0, -6.003], [-2.001, -4.406, -6.003], [-8.004, -7.021, -4.002], [-6.003, 2.857, -4.002], [-8.004, -1.308, -4.002], [-10.005, -2.857, -4.002], [-4.002, -7.021, -4.002], [-6.003, -8.57, -4.002], [-4.002, -1.308, -4.002], [-6.003, -2.857, -4.002], [-8.004, 4.406, -4.002], [-2.001, -2.857, -4.002], [-8.004, -5.714, -2.001], [-6.003, 1.308, -2.001], [-8.004, 0.0, -2.001], [-10.005, -4.406, -2.001], [-4.002, -5.714, -2.001], [-2.001, 1.308, -2.001], [-4.002, 0.0, -2.001], [-6.003, -4.406, -2.001], [0.0, 0.0, -2.001], [-2.001, -4.406, -2.001], [-8.004, -7.021, 0.0], [-6.003, 2.857, 0.0], [-8.004, -1.308, 0.0], [-10.005, -2.857, 0.0], [-4.002, -7.021, 0.0], [-6.003, -8.57, 0.0], [-4.002, -1.308, 0.0], [-6.003, -2.857, 0.0], [-8.004, 4.406, 0.0], [-2.001, -2.857, 0.0], [-8.004, -5.714, 2.001], [-6.003, 1.308, 2.001], [-8.004, 0.0, 2.001], [-10.005, -4.406, 2.001], [-4.002, -5.714, 2.001], [-2.001, 1.308, 2.001], [-4.002, 0.0, 2.001], [-6.003, -4.406, 2.001], [0.0, 0.0, 2.001], [-2.001, -4.406, 2.001], [-8.004, -7.021, 4.002], [-6.003, 2.857, 4.002], [-8.004, -1.308, 4.002], [-10.005, -2.857, 4.002], [-4.002, -7.021, 4.002], [-6.003, -8.57, 4.002], [-4.002, -1.308, 4.002], [-6.003, -2.857, 4.002], [-8.004, 4.406, 4.002], [-2.001, -2.857, 4.002], [-8.004, -5.714, 6.003], [-6.003, 1.308, 6.003], [-8.004, 0.0, 6.003], [-10.005, -4.406, 6.003], [-4.002, -5.714, 6.003], [-2.001, 1.308, 6.003], [-4.002, 0.0, 6.003], [-6.003, -4.406, 6.003], [0.0, 0.0, 6.003], [-2.001, -4.406, 6.003], [-8.027, -1.355, 7.934], [-3.989, -7.021, 7.992], [-8.008, -7.032, 7.992], [-4.048, -1.268, 8.066], [-7.976, 4.389, 7.995], [-6.001, -8.525, 7.946], [-2.031, -2.78, 7.949], [-5.999, -2.877, 8.0], [-10.009, -2.914, 8.071], [-6.007, 2.818, 8.049], [-3.976, -5.646, 9.918], [-8.21, -0.022, 9.863], [-3.994, 0.207, 9.998], [-1.954, 1.34, 9.867], [-7.928, -5.816, 10.026], [-8.0, 5.723, 9.943], [-2.056, -4.224, 9.993], [-9.91, -4.469, 10.12], [-6.13, 1.294, 10.096], [-6.056, -4.269, 10.202], [-6.54, -1.572, 11.594], [-7.696, -7.297, 11.972], [-3.822, -7.238, 11.932], [-8.066, 5.021, 12.255], [-4.173, -0.266, 12.457], [-9.81, 0.318, 12.34], [-10.056, -3.676, 12.58], [-5.691, -9.381, 12.431], [-4.147, -2.783, 13.181], [-5.703, -5.486, 12.686], [-6.311, 1.772, 12.71], [-9.85, -6.906, 13.022], [-8.409, -1.607, 13.615], [-9.189, 3.116, 13.715], [-7.895, -7.618, 14.885], [-11.49, -5.485, 14.903], [-7.22, -3.448, 15.156], [-3.092, -7.676, 15.051], [-3.63, -0.124, 15.285], [-5.648, -9.414, 15.201], [-7.566, 0.534, 15.498], [-3.44, -3.949, 15.826], [-5.719, -5.905, 16.059], [-1.029, -1.949, 16.502], [-5.98, -1.551, 16.692], [-1.89, -5.929, 16.822], [-5.14, 1.923, 16.49], [-9.58, -4.036, 16.527], [-8.46, -2.014, 18.263], [-6.761, -8.9, 17.929], [-7.784, -5.511, 18.253], [-6.488, 3.56, 18.254], [-4.074, -6.516, 18.506], [-3.417, -10.189, 18.493], [-5.614, 0.335, 18.75], [-1.284, -4.191, 18.848], [-5.038, -3.179, 18.764], [-2.222, -0.894, 19.031], [-2.966, -3.074, 21.723], [-7.342, 1.589, 21.77], [-3.727, 0.461, 21.628], [-2.033, -6.404, 21.424], [-6.498, -1.793, 21.504], [-4.98, -8.794, 21.235], [-9.325, -4.09, 21.316], [-5.874, -5.27, 21.358], [0.064, -0.738, 21.555], [-8.505, -7.657, 21.137]]}, "structure_relaxed_in_r2scan": {"lattice_angstrom": [[-8.004, 5.714, 0.0], [-4.002, -11.427, 0.0], [0.776, 1.443, 42.822]], "species": ["Tb", "Tb", "Tb", "Tb", "Tb", "Tb", "Tb", "Tb", "Tb", "Tb", "P", "P", "P", "P", "P", "P", "In", "Tb", "Tb", "Tb", "Tb", "Tb", "Tb", "Tb", "Tb", "P", "P", "Ga", "In", "Tb", "Ga", "In", "In", "P", "In", "Tb", "Tb", "P", "Tb", "P", "Ga", "P", "Ga", "P", "P", "Ga", "P", "Ga", "Ga", "P", "In", "In", "In", "In", "In", "P", "P", "P", "P", "Ga", "P", "Ga", "P", "Ga", "P", "Ga", "P", "Ga", "P", "P", "In", "P", "In", "P", "In", "P", "In", "P", "In", "Ga", "P", "Ga", "P", "Ga", "P", "Ga", "P", "Ga", "P", "P", "In", "P", "In", "P", "In", "P", "In", "P", "In", "Ga", "P", "Ga", "P", "Ga", "P", "Ga", "P", "Ga", "P", "P", "In", "P", "In", "P", "In", "P", "In", "P", "In", "Ga", "P", "Ga", "P", "Ga", "P", "Ga", "P", "Ga", "P", "P", "P", "P", "P", "P", "In", "In", "In", "In", "In", "Ga", "Ga", "Ga", "P", "Ga", "Ga", "P", "P", "P", "P", "Tb", "P", "P", "P", "P", "Tb", "In", "Tb", "In", "Tb", "In", "Ga", "P", "In", "Tb", "Tb", "Tb", "Tb", "Tb", "P", "Tb", "Tb", "Ga", "In", "P", "P", "P", "P", "Tb", "Tb", "Tb", "Tb", "Tb", "Tb", "Tb", "Tb", "Tb", "Tb", "Tb", "Tb", "Tb", "Tb", "Tb", "Tb", "Tb", "Tb", "Tb", "Tb"], "cartesian_positions_angstrom": [[-4.832, -7.936, -18.915], [-5.902, -4.777, -18.595], [-8.788, -7.095, -18.735], [-2.889, -2.371, -18.516], [-9.234, -3.428, -18.619], [-6.527, -1.363, -18.357], [-3.838, 1.002, -18.339], [-7.439, 2.177, -18.325], [-8.021, 5.634, -18.247], [-2.126, -5.844, -17.985], [-5.62, -9.644, -17.027], [-4.413, -1.156, -16.552], [-9.582, -5.361, -16.703], [-5.4, 2.347, -16.509], [-0.998, -2.209, -16.406], [-8.371, -1.494, -16.238], [-4.537, -5.863, -15.96], [-7.14, -7.688, -15.724], [-3.346, -8.979, -15.658], [-7.518, -4.04, -15.232], [-3.401, -3.187, -15.025], [-2.164, 0.024, -15.078], [-6.69, 4.193, -14.956], [-6.055, 0.097, -14.806], [-9.715, -0.923, -13.837], [-5.654, -8.815, -13.81], [-9.614, -3.968, -13.504], [-8.398, -6.242, -13.085], [-5.672, -2.928, -12.73], [-5.305, -6.123, -12.796], [-6.718, 2.189, -12.557], [-2.288, -3.782, -12.306], [-3.6, -0.937, -12.499], [-7.395, -0.776, -12.349], [-8.586, 4.307, -12.422], [-3.911, -9.791, -12.03], [-3.737, 2.288, -12.075], [-3.122, -7.215, -11.524], [-8.518, -2.979, -11.134], [-5.926, -4.454, -10.303], [-7.988, -6.061, -10.298], [-5.921, 1.55, -10.183], [-7.829, 0.148, -10.08], [-1.905, -4.38, -9.907], [-1.997, 1.422, -10.016], [-3.948, -0.034, -10.021], [-10.089, -4.753, -9.9], [-3.791, -5.774, -9.803], [-8.222, 5.382, -9.905], [-7.963, -1.367, -8.171], [-5.96, -2.968, -8.128], [-5.946, 2.884, -8.026], [-10.022, -2.948, -8.058], [-6.016, -8.568, -7.989], [-2.04, -2.817, -7.961], [-7.959, -6.987, -8.04], [-4.047, -1.289, -8.012], [-3.992, -7.076, -7.885], [-8.014, 4.326, -7.864], [-8.004, -5.714, -6.003], [-6.003, 1.308, -6.003], [-8.004, 0.0, -6.003], [-10.005, -4.406, -6.003], [-4.002, -5.714, -6.003], [-2.001, 1.308, -6.003], [-4.002, 0.0, -6.003], [-6.003, -4.406, -6.003], [0.0, 0.0, -6.003], [-2.001, -4.406, -6.003], [-8.004, -7.021, -4.002], [-6.003, 2.857, -4.002], [-8.004, -1.308, -4.002], [-10.005, -2.857, -4.002], [-4.002, -7.021, -4.002], [-6.003, -8.57, -4.002], [-4.002, -1.308, -4.002], [-6.003, -2.857, -4.002], [-8.004, 4.406, -4.002], [-2.001, -2.857, -4.002], [-8.004, -5.714, -2.001], [-6.003, 1.308, -2.001], [-8.004, 0.0, -2.001], [-10.005, -4.406, -2.001], [-4.002, -5.714, -2.001], [-2.001, 1.308, -2.001], [-4.002, 0.0, -2.001], [-6.003, -4.406, -2.001], [0.0, 0.0, -2.001], [-2.001, -4.406, -2.001], [-8.004, -7.021, 0.0], [-6.003, 2.857, 0.0], [-8.004, -1.308, 0.0], [-10.005, -2.857, 0.0], [-4.002, -7.021, 0.0], [-6.003, -8.57, 0.0], [-4.002, -1.308, 0.0], [-6.003, -2.857, 0.0], [-8.004, 4.406, 0.0], [-2.001, -2.857, 0.0], [-8.004, -5.714, 2.001], [-6.003, 1.308, 2.001], [-8.004, 0.0, 2.001], [-10.005, -4.406, 2.001], [-4.002, -5.714, 2.001], [-2.001, 1.308, 2.001], [-4.002, 0.0, 2.001], [-6.003, -4.406, 2.001], [0.0, 0.0, 2.001], [-2.001, -4.406, 2.001], [-8.004, -7.021, 4.002], [-6.003, 2.857, 4.002], [-8.004, -1.308, 4.002], [-10.005, -2.857, 4.002], [-4.002, -7.021, 4.002], [-6.003, -8.57, 4.002], [-4.002, -1.308, 4.002], [-6.003, -2.857, 4.002], [-8.004, 4.406, 4.002], [-2.001, -2.857, 4.002], [-8.004, -5.714, 6.003], [-6.003, 1.308, 6.003], [-8.004, 0.0, 6.003], [-10.005, -4.406, 6.003], [-4.002, -5.714, 6.003], [-2.001, 1.308, 6.003], [-4.002, 0.0, 6.003], [-6.003, -4.406, 6.003], [0.0, 0.0, 6.003], [-2.001, -4.406, 6.003], [-8.033, -1.326, 7.961], [-3.988, -7.007, 8.0], [-8.004, -7.026, 7.982], [-4.046, -1.274, 8.056], [-7.977, 4.376, 7.981], [-5.996, -8.52, 7.954], [-2.031, -2.792, 7.957], [-6.01, -2.87, 8.011], [-10.005, -2.905, 8.085], [-5.997, 2.822, 8.046], [-3.996, -5.657, 9.947], [-8.23, 0.039, 9.886], [-4.003, 0.202, 10.001], [-1.949, 1.312, 9.85], [-7.942, -5.828, 10.03], [-7.996, 5.704, 9.945], [-2.106, -4.189, 10.026], [-9.924, -4.478, 10.115], [-6.112, 1.314, 10.086], [-6.064, -4.284, 10.211], [-6.531, -1.609, 11.509], [-7.708, -7.358, 11.933], [-3.844, -7.247, 11.926], [-8.093, 4.973, 12.252], [-4.215, -0.248, 12.457], [-9.827, 0.26, 12.354], [-10.079, -3.708, 12.579], [-5.689, -9.404, 12.436], [-4.156, -2.756, 13.168], [-5.719, -5.526, 12.712], [-6.318, 1.79, 12.686], [-9.816, -6.814, 13.011], [-8.392, -1.687, 13.555], [-9.229, 3.11, 13.711], [-7.895, -7.632, 14.903], [-11.494, -5.467, 14.882], [-7.169, -3.473, 15.161], [-3.019, -7.696, 15.06], [-3.661, -0.12, 15.31], [-5.656, -9.395, 15.219], [-7.549, 0.493, 15.431], [-3.353, -4.054, 15.699], [-5.659, -5.932, 16.003], [-1.033, -1.954, 16.493], [-5.997, -1.512, 16.652], [-1.861, -5.933, 16.842], [-5.174, 1.912, 16.516], [-9.537, -4.043, 16.505], [-8.42, -2.026, 18.265], [-6.766, -8.903, 17.956], [-7.74, -5.502, 18.224], [-6.466, 3.586, 18.302], [-4.063, -6.49, 18.522], [-3.413, -10.157, 18.462], [-5.616, 0.298, 18.777], [-1.208, -4.183, 18.823], [-5.009, -3.17, 18.658], [-2.181, -0.905, 19.076], [-2.954, -3.132, 21.66], [-7.36, 1.655, 21.727], [-3.677, 0.524, 21.608], [-1.917, -6.399, 21.348], [-6.466, -1.787, 21.441], [-4.937, -8.778, 21.185], [-9.349, -4.041, 21.308], [-5.896, -5.277, 21.283], [0.066, -0.69, 21.515], [-8.512, -7.634, 21.146]]}}, {"contact_face": "(10-10)", "contact_strains_percent": [-0.6, -6.8], "area_angstrom2": 114.3, "formula": "Ga30In31P66Tb55", "electron_barrier_eV": 0.63, "hole_barrier_eV": 1.11, "interface_energy_J_per_m2": -3.33, "rough_electron_barriers_at_the_semiconductors_upper_and_lower_faces_from_the_field_in_its_middle_eV": [0.54, 0.71], "depth_of_the_deepest_atom_whose_bonding_differs_from_the_bulks_angstrom": 4.2, "k_mesh": [4, 2, 1], "largest_force_eV_per_angstrom": 0.05, "relaxation_settled": true, "thickest_mixed_layer_angstrom": 7.9, "contact_atoms": 55, "contact_atoms_over_3.6_angstrom_from_the_semiconductors": 7, "structure_from_the_learned_potential": {"lattice_angstrom": [[4.002, 5.714, 0.0], [-12.006, 11.427, 0.0], [-2.761, 6.014, 39.478]], "species": ["Tb", "Tb", "Tb", "Tb", "Tb", "P", "P", "In", "Tb", "In", "P", "Tb", "Tb", "Tb", "P", "Tb", "P", "Tb", "P", "Tb", "P", "Tb", "P", "P", "Ga", "Ga", "Ga", "P", "Tb", "Tb", "Tb", "Ga", "Ga", "Tb", "Tb", "In", "In", "In", "In", "P", "In", "P", "P", "P", "P", "Ga", "P", "Ga", "P", "Ga", "P", "Ga", "P", "Ga", "P", "P", "In", "P", "In", "P", "In", "P", "In", "P", "In", "Ga", "P", "Ga", "P", "Ga", "P", "Ga", "P", "Ga", "P", "P", "In", "P", "In", "P", "In", "P", "In", "P", "In", "Ga", "P", "Ga", "P", "Ga", "P", "Ga", "P", "Ga", "P", "P", "In", "P", "In", "P", "In", "P", "In", "P", "In", "Ga", "P", "Ga", "P", "Ga", "P", "Ga", "P", "Ga", "P", "P", "P", "In", "P", "In", "P", "In", "P", "In", "In", "Ga", "Ga", "Ga", "Ga", "P", "Tb", "P", "P", "Tb", "P", "Tb", "Ga", "Tb", "P", "Tb", "Tb", "Tb", "In", "P", "Tb", "Tb", "In", "P", "Tb", "In", "In", "P", "P", "Tb", "Tb", "Tb", "Tb", "Tb", "Tb", "P", "Tb", "Tb", "Tb", "P", "Tb", "Tb", "Tb", "Tb", "Tb", "Tb", "Tb", "Tb", "Tb", "Tb", "Tb", "Tb", "Tb", "Tb", "Tb", "Tb", "Tb", "Tb"], "cartesian_positions_angstrom": [[-4.699, 11.545, -16.146], [-11.324, 10.981, -15.5], [-1.574, 6.042, -16.06], [-9.451, 14.092, -16.182], [-6.158, 8.307, -15.608], [-6.762, 13.658, -15.096], [-4.128, 6.226, -15.104], [-3.057, 9.04, -14.944], [0.336, 8.837, -14.558], [1.306, 5.235, -14.524], [-9.156, 12.069, -14.069], [-8.971, 9.351, -13.626], [0.473, 1.994, -13.036], [-2.209, 11.525, -13.107], [-6.415, 8.662, -12.84], [-6.231, 11.506, -12.957], [-1.773, 8.314, -12.819], [-1.536, 5.416, -12.475], [-2.029, 2.568, -12.407], [-8.574, 14.57, -12.727], [1.097, 4.524, -11.968], [-4.1, 8.559, -11.263], [-4.146, 5.732, -11.386], [-4.101, 11.409, -11.118], [-6.674, 13.692, -10.816], [-8.41, 11.634, -10.894], [-6.73, 16.272, -11.445], [-10.415, 12.898, -10.482], [-7.885, 8.579, -10.53], [-0.02, 8.715, -10.717], [2.766, 6.117, -10.377], [-0.159, 5.786, -9.772], [-2.691, 5.809, -9.544], [-2.033, 11.291, -9.32], [-5.806, 11.538, -8.948], [-2.122, 8.172, -8.269], [-9.997, 14.214, -8.115], [-1.96, 2.584, -8.201], [-5.92, 8.395, -8.158], [-8.168, 16.039, -8.092], [-6.184, 14.535, -8.12], [-7.981, 10.164, -8.04], [-3.904, 4.355, -7.982], [-0.018, 4.322, -7.929], [-3.926, 9.964, -7.769], [-8.004, 11.427, -6.003], [-6.003, 12.735, -6.003], [-4.002, 5.714, -6.003], [-2.001, 7.021, -6.003], [-4.002, 11.427, -6.003], [-6.003, 7.021, -6.003], [4.002, 5.714, -6.003], [-10.005, 12.735, -6.003], [0.0, 5.714, -6.003], [2.001, 7.021, -6.003], [-8.004, 10.119, -4.002], [-6.003, 14.284, -4.002], [-4.002, 4.406, -4.002], [-2.001, 8.57, -4.002], [-4.002, 10.119, -4.002], [-6.003, 8.57, -4.002], [-8.004, 15.833, -4.002], [2.001, 2.857, -4.002], [0.0, 4.406, -4.002], [-2.001, 2.857, -4.002], [-8.004, 11.427, -2.001], [-6.003, 12.735, -2.001], [-4.002, 5.714, -2.001], [-2.001, 7.021, -2.001], [-4.002, 11.427, -2.001], [-6.003, 7.021, -2.001], [4.002, 5.714, -2.001], [-10.005, 12.735, -2.001], [0.0, 5.714, -2.001], [2.001, 7.021, -2.001], [-8.004, 10.119, 0.0], [-6.003, 14.284, 0.0], [-4.002, 4.406, 0.0], [-2.001, 8.57, 0.0], [-4.002, 10.119, 0.0], [-6.003, 8.57, 0.0], [-8.004, 15.833, 0.0], [2.001, 2.857, 0.0], [0.0, 4.406, 0.0], [-2.001, 2.857, 0.0], [-8.004, 11.427, 2.001], [-6.003, 12.735, 2.001], [-4.002, 5.714, 2.001], [-2.001, 7.021, 2.001], [-4.002, 11.427, 2.001], [-6.003, 7.021, 2.001], [4.002, 5.714, 2.001], [-10.005, 12.735, 2.001], [0.0, 5.714, 2.001], [2.001, 7.021, 2.001], [-8.004, 10.119, 4.002], [-6.003, 14.284, 4.002], [-4.002, 4.406, 4.002], [-2.001, 8.57, 4.002], [-4.002, 10.119, 4.002], [-6.003, 8.57, 4.002], [-8.004, 15.833, 4.002], [2.001, 2.857, 4.002], [0.0, 4.406, 4.002], [-2.001, 2.857, 4.002], [-8.004, 11.427, 6.003], [-6.003, 12.735, 6.003], [-4.002, 5.714, 6.003], [-2.001, 7.021, 6.003], [-4.002, 11.427, 6.003], [-6.003, 7.021, 6.003], [4.002, 5.714, 6.003], [-10.005, 12.735, 6.003], [0.0, 5.714, 6.003], [2.001, 7.021, 6.003], [0.013, 4.151, 7.74], [-8.043, 10.196, 7.942], [-5.959, 8.735, 7.835], [-3.884, 10.173, 8.005], [-6.095, 14.358, 7.934], [-3.836, 4.36, 8.147], [-9.91, 14.197, 8.106], [-8.139, 16.054, 8.211], [-1.924, 2.571, 8.21], [-1.388, 7.959, 8.296], [-0.066, 5.736, 9.343], [-4.481, 11.588, 9.839], [-7.923, 11.527, 9.882], [2.63, 6.096, 10.114], [-6.685, 7.538, 9.869], [-1.718, 10.786, 9.996], [-6.253, 13.12, 10.248], [-9.853, 12.878, 10.351], [-6.696, 15.932, 10.746], [-2.293, 8.375, 11.127], [0.491, 7.915, 11.081], [0.325, 5.098, 11.632], [-5.035, 8.996, 11.485], [-8.01, 10.128, 11.808], [0.169, 2.239, 12.076], [-4.096, 13.067, 12.312], [-2.588, 5.848, 12.256], [2.827, 5.03, 12.83], [-5.31, 6.309, 12.522], [-8.218, 12.845, 12.775], [-1.643, 9.46, 13.611], [-6.652, 15.425, 13.999], [-2.443, 3.272, 13.589], [0.024, 4.971, 14.465], [-4.641, 10.638, 14.313], [-7.51, 9.937, 14.427], [1.568, 2.422, 14.526], [-2.156, 6.885, 14.767], [-4.909, 7.539, 14.887], [3.001, 7.322, 15.492], [-5.436, 13.272, 15.886], [-9.529, 11.83, 16.186], [-8.823, 15.339, 16.502], [-3.102, 4.588, 16.125], [1.095, 5.808, 16.778], [-1.083, 7.462, 17.217], [-2.861, 10.834, 16.77], [-6.308, 9.655, 17.284], [-7.666, 17.446, 17.986], [-2.597, 9.64, 19.749], [-4.489, 6.977, 18.601], [-9.508, 9.877, 18.914], [1.914, 6.841, 19.209], [-7.225, 12.552, 18.902], [-0.2, 3.972, 18.302], [-3.43, 3.969, 19.811], [-1.514, 6.617, 20.726], [-5.819, 9.687, 20.796], [-10.369, 12.927, 20.16], [-3.883, 12.713, 19.638], [-8.63, 15.761, 20.364], [-1.132, 11.895, 21.939], [-3.371, 8.881, 23.052], [-8.327, 11.062, 22.302], [-0.694, 3.3, 21.804], [-6.343, 13.907, 21.769], [1.364, 5.934, 22.862]]}, "structure_relaxed_in_r2scan": {"lattice_angstrom": [[4.002, 5.714, 0.0], [-12.006, 11.427, 0.0], [-2.729, 5.998, 39.4]], "species": ["Tb", "Tb", "Tb", "Tb", "Tb", "P", "P", "In", "Tb", "In", "P", "Tb", "Tb", "Tb", "P", "Tb", "P", "Tb", "P", "Tb", "P", "Tb", "P", "P", "Ga", "Ga", "Ga", "P", "Tb", "Tb", "Tb", "Ga", "Ga", "Tb", "Tb", "In", "In", "In", "In", "P", "In", "P", "P", "P", "P", "Ga", "P", "Ga", "P", "Ga", "P", "Ga", "P", "Ga", "P", "P", "In", "P", "In", "P", "In", "P", "In", "P", "In", "Ga", "P", "Ga", "P", "Ga", "P", "Ga", "P", "Ga", "P", "P", "In", "P", "In", "P", "In", "P", "In", "P", "In", "Ga", "P", "Ga", "P", "Ga", "P", "Ga", "P", "Ga", "P", "P", "In", "P", "In", "P", "In", "P", "In", "P", "In", "Ga", "P", "Ga", "P", "Ga", "P", "Ga", "P", "Ga", "P", "P", "P", "In", "P", "In", "P", "In", "P", "In", "In", "Ga", "Ga", "Ga", "Ga", "P", "Tb", "P", "P", "Tb", "P", "Tb", "Ga", "Tb", "P", "Tb", "Tb", "Tb", "In", "P", "Tb", "Tb", "In", "P", "Tb", "In", "In", "P", "P", "Tb", "Tb", "Tb", "Tb", "Tb", "Tb", "P", "Tb", "Tb", "Tb", "P", "Tb", "Tb", "Tb", "Tb", "Tb", "Tb", "Tb", "Tb", "Tb", "Tb", "Tb", "Tb", "Tb", "Tb", "Tb", "Tb", "Tb", "Tb"], "cartesian_positions_angstrom": [[-4.774, 11.381, -16.238], [-11.329, 10.984, -15.456], [-1.54, 6.062, -16.129], [-9.426, 14.085, -16.164], [-6.313, 8.22, -15.663], [-6.641, 13.54, -15.122], [-4.143, 6.173, -15.173], [-3.219, 9.02, -14.829], [0.308, 8.862, -14.582], [1.3, 5.276, -14.532], [-9.099, 12.09, -14.074], [-8.971, 9.367, -13.634], [0.435, 2.02, -13.006], [-2.131, 11.5, -13.052], [-6.389, 8.653, -12.891], [-6.212, 11.481, -12.95], [-1.809, 8.437, -12.771], [-1.541, 5.504, -12.51], [-2.08, 2.614, -12.442], [-8.609, 14.556, -12.715], [1.07, 4.524, -12.025], [-4.077, 8.639, -11.14], [-4.126, 5.836, -11.324], [-4.081, 11.472, -11.121], [-6.68, 13.785, -10.821], [-8.395, 11.665, -10.928], [-6.786, 16.329, -11.49], [-10.412, 12.902, -10.467], [-7.839, 8.577, -10.581], [-0.025, 8.812, -10.709], [2.716, 6.121, -10.379], [-0.198, 5.829, -9.748], [-2.696, 5.829, -9.497], [-2.034, 11.332, -9.256], [-5.804, 11.548, -8.953], [-2.063, 8.202, -8.264], [-9.997, 14.217, -8.115], [-1.923, 2.598, -8.22], [-6.036, 8.436, -8.125], [-8.16, 16.023, -8.072], [-6.147, 14.55, -8.108], [-8.015, 10.263, -8.074], [-3.875, 4.344, -7.953], [-0.013, 4.331, -7.921], [-3.957, 9.95, -7.784], [-8.004, 11.427, -6.003], [-6.003, 12.735, -6.003], [-4.002, 5.714, -6.003], [-2.001, 7.021, -6.003], [-4.002, 11.427, -6.003], [-6.003, 7.021, -6.003], [4.002, 5.714, -6.003], [-10.005, 12.735, -6.003], [0.0, 5.714, -6.003], [2.001, 7.021, -6.003], [-8.004, 10.119, -4.002], [-6.003, 14.284, -4.002], [-4.002, 4.406, -4.002], [-2.001, 8.57, -4.002], [-4.002, 10.119, -4.002], [-6.003, 8.57, -4.002], [-8.004, 15.833, -4.002], [2.001, 2.857, -4.002], [0.0, 4.406, -4.002], [-2.001, 2.857, -4.002], [-8.004, 11.427, -2.001], [-6.003, 12.735, -2.001], [-4.002, 5.714, -2.001], [-2.001, 7.021, -2.001], [-4.002, 11.427, -2.001], [-6.003, 7.021, -2.001], [4.002, 5.714, -2.001], [-10.005, 12.735, -2.001], [0.0, 5.714, -2.001], [2.001, 7.021, -2.001], [-8.004, 10.119, 0.0], [-6.003, 14.284, 0.0], [-4.002, 4.406, 0.0], [-2.001, 8.57, 0.0], [-4.002, 10.119, 0.0], [-6.003, 8.57, 0.0], [-8.004, 15.833, 0.0], [2.001, 2.857, 0.0], [0.0, 4.406, 0.0], [-2.001, 2.857, 0.0], [-8.004, 11.427, 2.001], [-6.003, 12.735, 2.001], [-4.002, 5.714, 2.001], [-2.001, 7.021, 2.001], [-4.002, 11.427, 2.001], [-6.003, 7.021, 2.001], [4.002, 5.714, 2.001], [-10.005, 12.735, 2.001], [0.0, 5.714, 2.001], [2.001, 7.021, 2.001], [-8.004, 10.119, 4.002], [-6.003, 14.284, 4.002], [-4.002, 4.406, 4.002], [-2.001, 8.57, 4.002], [-4.002, 10.119, 4.002], [-6.003, 8.57, 4.002], [-8.004, 15.833, 4.002], [2.001, 2.857, 4.002], [0.0, 4.406, 4.002], [-2.001, 2.857, 4.002], [-8.004, 11.427, 6.003], [-6.003, 12.735, 6.003], [-4.002, 5.714, 6.003], [-2.001, 7.021, 6.003], [-4.002, 11.427, 6.003], [-6.003, 7.021, 6.003], [4.002, 5.714, 6.003], [-10.005, 12.735, 6.003], [0.0, 5.714, 6.003], [2.001, 7.021, 6.003], [-0.003, 4.143, 7.716], [-8.044, 10.202, 7.946], [-5.961, 8.727, 7.868], [-3.877, 10.174, 8.012], [-6.084, 14.345, 7.957], [-3.817, 4.39, 8.14], [-9.925, 14.208, 8.112], [-8.127, 16.041, 8.198], [-1.934, 2.557, 8.234], [-1.414, 7.994, 8.317], [-0.14, 5.741, 9.324], [-4.469, 11.574, 9.863], [-7.911, 11.538, 9.887], [2.674, 6.064, 10.083], [-6.701, 7.544, 9.922], [-1.672, 10.818, 10.011], [-6.234, 13.126, 10.242], [-9.86, 12.876, 10.336], [-6.64, 15.942, 10.779], [-2.276, 8.393, 11.104], [0.496, 7.912, 11.115], [0.381, 5.076, 11.568], [-5.014, 9.0, 11.503], [-7.918, 10.166, 11.811], [0.155, 2.237, 12.1], [-4.095, 13.106, 12.337], [-2.559, 5.851, 12.199], [2.876, 4.973, 12.914], [-5.264, 6.32, 12.542], [-8.21, 12.874, 12.783], [-1.654, 9.464, 13.591], [-6.569, 15.452, 14.022], [-2.382, 3.304, 13.534], [0.045, 5.006, 14.426], [-4.583, 10.631, 14.332], [-7.484, 10.027, 14.506], [1.548, 2.472, 14.488], [-2.11, 6.89, 14.706], [-4.849, 7.554, 14.918], [2.986, 7.337, 15.503], [-5.545, 13.193, 15.844], [-9.577, 11.861, 16.207], [-8.874, 15.338, 16.464], [-3.081, 4.613, 16.051], [1.04, 5.802, 16.768], [-1.11, 7.552, 17.181], [-2.788, 10.946, 16.818], [-6.157, 9.615, 17.345], [-7.72, 17.434, 17.936], [-2.59, 9.623, 19.736], [-4.397, 6.955, 18.584], [-9.462, 9.847, 18.865], [1.916, 6.831, 19.17], [-7.282, 12.554, 18.871], [-0.17, 3.866, 18.25], [-3.417, 3.956, 19.735], [-1.546, 6.578, 20.692], [-5.838, 9.62, 20.83], [-10.344, 12.853, 20.055], [-3.918, 12.716, 19.587], [-8.7, 15.672, 20.269], [-1.059, 11.906, 21.869], [-3.35, 8.866, 23.038], [-8.352, 10.986, 22.226], [-0.649, 3.269, 21.717], [-6.37, 13.923, 21.745], [1.346, 5.927, 22.785]]}}], "notes_on_the_results": {"notes": ["in cells 2 and 3 the two interfaces together are rich in the semiconductor's anions, as the search could choose among a face's endings and add atoms; a real contact with fewer to draw on could have another barrier", "in cell 1 none of the contact's atoms is clear of the semiconductor's, so the Fermi level is the reacted layer's, which needn't be a metal", "in all of its cells the two crystals have mixed, so the interface isn't abrupt: the barrier there is that of the mixed layer found, and not of the contact's own crystal and face, and the interface energy includes the heat of that reaction, as far as this thin cell and short search let it go", "the search could add or remove atoms at the chemical potentials given, as if from a reservoir, and the interface energy includes what that gained; had the two crystals been their only source, with pure elements left over or the alloy's proportions shifted, the same cells would give −3.30 J/m², or less if those elements reacted in turn", "in cell 1 the thin contact has sheared, changed its structure or lost its order, as most atoms in its middle have left its crystal's sites, and the interface energy includes what that gained"]}, "run_times": ["structure search with the learned potential PET-MAD, 5 runs (151 to 197 atoms): 496 to 1,301 s each on 16 vCPUs (AMD EPYC, Intel Xeon).", "r²SCAN relaxation in our DFT code, 2 runs (151 to 182 atoms): 566 to 795 s each on 16 vCPUs (AMD EPYC).", "r²SCAN single point in our DFT code (151 atoms): 1,500 s on 16 vCPUs (Intel Xeon).", "r²SCAN relaxation in our DFT code (197 atoms): 230 s on 60 vCPUs (AMD EPYC).", "r²SCAN single point in our DFT code, 2 runs (182 to 197 atoms): 173 to 203 s each on 60 vCPUs (Intel Xeon)."]}